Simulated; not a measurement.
{"material": "amorphous Ge₄₀S₃₄Se₂₆", "family": "selector and phase-change alloys", "design": {"base": "Ge", "second": "Se", "second_percent": 26, "third": "S", "third_percent": 34, "fourth": null, "fourth_percent": 0}, "nominal_atomic_percent": {"Ge": 40.0, "S": 34.0, "Se": 26.0}, "method": "One cell of this glass, which learned potentials quenched from the melt and DFT then relaxed. One cell's values scatter about the glass's. The melts were cooled under a load, which was chosen to bring six trial glasses near their measured densities. So fast a quench leaves more disorder than a real glass has, and the composition may really crystallise or unmix. VASP then calculated the cells in r²SCAN+rVV10 at one k-point, without spin. A cell counts as relaxed if no force is over 0.15 eV/Å. A learned potential proposes how the ions follow a strain or a field, and directions in which it slides are pinned. That can leave one cell's modulus a fifth too high. The moduli are Voigt's averages, an upper bound. Neighbours are counted within 0.4 Å of the sum of their covalent radii but not across four-membered rings, and their means are over the atoms. The mean bond length averages each kind of bond's median. The formation energy is from the elements' crystals and molecules, whose runs had their own cutoff and k-meshes, with no correction. The electrons' responses are plain r²SCAN's. The spectrum is of independent electrons on a finer mesh, with the empty bands raised by HSE06's shift. Tauc's line is fitted where α is 100,000 to 400,000 per cm. The index is at 1550 nm, from that spectrum alone. The index leaves out the defects' absorption, below the Tauc gap or under 0.25 eV in r²SCAN. A nearly gapless cell's index can be a fifth from the others'.", "check_against_measurements": {"summary": "Against measurements on chalcogenide films and glasses, this method's mean error, and its root-mean-square error in a change, were: density 3% low and 4% (32 cases, and 1 with no value); Young's modulus 14% low and 20% (32 cases); index 7% high and 11% (18 cases); dielectric constant κ 4% high and 24% (8 cases, and 2 with no value); Tauc gap 22% low and 29% (27 cases). Over amorphous materials of all sorts, they were 1% high and 2% for 50 bond lengths, and 1% high and 13% for 53 coordination numbers. Between like materials the Tauc gap did no better than predicting no change. There were too few cases to judge dielectric constant κ. No formation energy or thermal conductivity was compared.", "properties": {"density": {"bar": "met", "least_change_taken_as_resolved": "10%"}, "Young's modulus": {"bar": "missed, with an error in a change of 20%, against a bar of 13% and 44% for predicting no change", "least_change_taken_as_resolved": "22%"}, "refractive index": {"bar": "missed, with an error in a change of 11%, against a bar of 3.5% and 22% for predicting no change", "least_change_taken_as_resolved": "13%"}, "mean bond length": {"bar": "missed, with an error in a change of 2.7% among films, against a bar of 2% and 22% for predicting no change", "least_change_taken_as_resolved": "4%"}, "mean coordination number": {"bar": "missed, with an error in a change of 13% (15% among films), against a bar of 10% and 69% for predicting no change", "least_change_taken_as_resolved": "17%"}}, "failed": {"Tauc gap, between like materials": "an error in a change of 29%, against a bar of 9% and 24% for predicting no change"}}, "atoms_in_the_cell": {"Ge": 40, "S": 34, "Se": 26}, "density_g_per_cm3": 3.735, "youngs_modulus_gpa": 23.166, "mean_coordination": 2.76, "mean_bond_length_angstrom": 2.327, "formation_energy_ev_per_atom": -0.224, "static_dielectric_constant": 10.464, "refractive_index": 2.545, "tauc_gap_ev": 1.475, "bulk_modulus_gpa": 15.414, "shear_modulus_gpa": 9.27, "electronic_dielectric_constant": 6.3, "hse06_gap_between_levels_at_gamma_ev": 1.449, "failures": [], "structure_from_the_learned_potential": {"cubic_cell_side_angstrom": 13.916, "positions_angstrom": {"Ge": [[5.952, 4.956, 2.359], [13.453, 12.829, 2.473], [2.548, 10.583, 0.705], [7.0, 9.799, 7.93], [1.767, 6.797, 11.178], [11.401, 8.235, 4.196], [6.189, 0.334, 11.443], [10.738, 1.35, 2.892], [12.019, 2.577, 5.914], [13.604, 4.025, 8.783], [9.114, 11.606, 9.922], [8.966, 6.871, 2.154], [6.882, 11.974, 10.856], [5.471, 13.071, 3.702], [9.217, 4.508, 10.188], [0.312, 0.035, 10.64], [4.019, 4.326, 5.32], [3.781, 5.02, 8.82], [6.244, 2.022, 4.052], [9.309, 0.989, 10.466], [0.021, 11.782, 7.799], [0.339, 2.894, 4.616], [10.886, 9.476, 7.339], [11.069, 9.567, 1.026], [5.617, 11.869, 0.036], [2.859, 1.227, 8.739], [2.588, 11.416, 3.549], [0.437, 4.715, 11.083], [9.606, 12.346, 2.568], [1.888, 10.704, 10.153], [0.014, 8.635, 12.852], [6.097, 1.588, 9.313], [13.518, 5.878, 6.111], [6.215, 4.119, 9.209], [0.213, 1.441, 2.57], [7.269, 5.861, 13.058], [6.822, 6.905, 6.052], [13.632, 1.424, 8.595], [0.442, 2.53, 13.149], [8.836, 8.043, 10.559]], "S": [[12.488, 9.483, 2.739], [1.074, 5.529, 7.748], [8.157, 0.934, 12.334], [1.698, 10.381, 7.806], [8.259, 4.406, 8.196], [10.319, 6.363, 10.69], [12.047, 11.493, 6.738], [13.555, 11.796, 10.098], [7.319, 4.199, 11.449], [8.953, 8.984, 1.551], [1.789, 7.377, 13.368], [9.031, 5.384, 0.44], [10.737, 6.238, 3.344], [0.09, 5.074, 4.117], [1.839, 2.993, 11.436], [7.169, 0.143, 4.803], [6.916, 6.829, 3.193], [9.775, 9.235, 5.248], [4.106, 11.98, 5.082], [7.899, 7.818, 8.528], [3.873, 4.866, 3.162], [7.436, 11.22, 12.874], [10.671, 13.139, 10.364], [4.825, 0.422, 7.901], [2.767, 9.387, 2.574], [12.277, 2.472, 1.74], [8.097, 0.822, 8.616], [7.341, 3.224, 2.501], [11.607, 13.451, 3.878], [10.166, 9.813, 10.818], [4.194, 10.288, 13.187], [2.7, 12.621, 1.639], [5.986, 3.406, 5.797], [9.136, 0.572, 1.654]], "Se": [[1.068, 0.045, 7.133], [5.447, 10.58, 9.542], [11.778, 7.87, 13.433], [3.931, 6.987, 10.308], [2.403, 2.664, 5.875], [10.025, 2.801, 4.655], [7.123, 8.024, 12.204], [13.003, 4.489, 13.004], [4.382, 1.112, 2.953], [10.773, 2.863, 10.795], [1.836, 2.443, 1.109], [6.401, 11.455, 2.237], [0.541, 11.806, 4.518], [11.518, 0.998, 7.601], [4.926, 0.169, 13.445], [8.842, 11.312, 7.558], [4.228, 6.316, 6.623], [10.805, 11.782, 0.399], [0.135, 8.429, 10.455], [6.028, 9.228, 5.892], [13.198, 8.164, 5.822], [11.694, 4.681, 7.251], [2.622, 13.496, 10.634], [13.143, 0.524, 12.693], [0.413, 10.83, 13.598], [5.199, 5.372, 0.137]]}}, "structure_relaxed_by_dft": {"cubic_cell_side_angstrom": 13.905, "positions_angstrom": {"Ge": [[5.937, 4.928, 2.398], [13.339, 12.849, 2.496], [2.442, 10.566, 0.643], [7.098, 9.708, 7.912], [1.934, 6.737, 11.241], [11.485, 8.285, 4.125], [6.145, 0.302, 11.431], [10.629, 1.344, 2.89], [11.841, 2.918, 5.934], [13.346, 4.277, 9.011], [9.141, 11.595, 9.924], [9.017, 6.868, 2.159], [6.867, 11.945, 10.781], [5.416, 12.976, 3.695], [9.288, 4.459, 10.256], [0.232, 0.011, 10.569], [3.978, 4.271, 5.325], [3.807, 5.171, 8.848], [6.199, 1.939, 4.038], [9.298, 0.998, 10.557], [0.046, 11.813, 7.786], [0.208, 3.012, 4.667], [11.095, 9.426, 7.29], [11.017, 9.588, 0.949], [5.519, 11.841, 13.893], [2.827, 1.198, 8.772], [2.492, 11.382, 3.511], [1.017, 4.464, 10.941], [9.527, 12.298, 2.558], [1.891, 10.661, 10.122], [0.005, 8.557, 12.809], [6.045, 1.595, 9.318], [13.443, 5.979, 6.082], [6.232, 4.157, 9.274], [0.084, 1.454, 2.699], [7.274, 5.854, 13.086], [6.905, 6.791, 6.002], [13.602, 1.638, 8.616], [0.702, 2.468, 13.191], [8.895, 8.0, 10.58]], "S": [[12.443, 9.639, 2.658], [0.921, 5.579, 7.77], [8.09, 0.879, 12.396], [1.707, 10.382, 7.774], [8.306, 4.352, 8.277], [10.38, 6.323, 10.758], [12.035, 11.569, 6.754], [13.52, 11.709, 10.068], [7.344, 4.164, 11.484], [8.913, 8.979, 1.553], [1.84, 7.423, 13.418], [9.022, 5.333, 0.482], [10.87, 6.283, 3.22], [0.242, 5.188, 4.112], [2.402, 2.848, 11.769], [7.132, 0.055, 4.794], [6.954, 6.783, 3.265], [9.845, 9.169, 5.262], [4.063, 11.839, 5.05], [8.009, 7.739, 8.537], [3.845, 4.817, 3.16], [7.349, 11.178, 12.824], [10.678, 13.149, 10.365], [4.822, 0.444, 7.858], [2.619, 9.354, 2.505], [12.166, 2.466, 1.735], [8.078, 0.827, 8.696], [7.243, 3.122, 2.415], [11.477, 13.429, 3.902], [10.164, 9.816, 10.887], [4.12, 10.233, 13.149], [2.623, 12.601, 1.6], [5.975, 3.36, 5.769], [9.015, 0.534, 1.66]], "Se": [[0.999, 0.1, 7.155], [5.492, 10.52, 9.451], [11.748, 7.825, 13.442], [4.005, 7.211, 10.198], [2.327, 2.686, 5.912], [9.856, 2.791, 4.605], [7.165, 8.002, 12.215], [13.335, 4.42, 12.772], [4.309, 1.028, 2.974], [10.796, 2.817, 11.0], [1.788, 2.492, 1.343], [6.359, 11.422, 2.168], [0.48, 11.81, 4.536], [11.454, 1.259, 7.576], [4.795, 0.14, 13.377], [8.916, 11.23, 7.569], [4.261, 6.296, 6.559], [10.672, 11.798, 0.338], [0.086, 8.143, 10.465], [6.141, 9.148, 5.866], [13.345, 8.291, 5.661], [11.322, 5.174, 6.706], [2.559, 13.316, 10.54], [13.35, 0.458, 12.779], [0.334, 10.803, 13.465], [5.199, 5.526, 0.213]]}}, "run_times": ["melt and quench on a learned NEP in LAMMPS, and an anneal on PET-MAD-S 1.6, 6 runs (100 atoms): 842 to 1,342 s each on 4 vCPUs (AMD EPYC, Intel Xeon).", "r²SCAN+rVV10 relaxation in VASP, 6 runs (100 atoms): 460 to 1,731 s each on 16 vCPUs (AMD EPYC, Intel Xeon).", "r²SCAN response to a field in VASP, 4 runs (100 atoms): 2,198 to 3,121 s each on 16 vCPUs (AMD EPYC).", "r²SCAN+rVV10 force constants in VASP, 4 runs (100 atoms): 432 to 621 s each on 16 vCPUs (AMD EPYC, Intel Xeon).", "r²SCAN+rVV10 elastic constants in VASP, 6 runs (100 atoms): 660 to 1,200 s each on 16 vCPUs (AMD EPYC, Intel Xeon).", "HSE06 levels in VASP, 4 runs (100 atoms): 195 to 243 s each on 16 vCPUs (AMD EPYC, Intel Xeon).", "r²SCAN optical spectrum in VASP, 4 runs (100 atoms): 324 to 712 s each on 16 vCPUs (AMD EPYC, Intel Xeon)."]}